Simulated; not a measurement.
{"formula": "Ca3Mg2Ni2As4", "space_group": "P-3m1", "property": "Bader charges", "method": {"name": "r²SCAN, with Bader's analysis of the density", "program": "our DFT code", "known_error": "In our tests on over 100 crystals, our DFT code's and VASP's mean charges of an element differed by 0.01 e in the median, and by about 0.3 e at most, in perchlorates, where our DFT code's match a calculation with all the electrons."}, "notes": ["Sites are numbered by element in the order of the structure's list, and are given only where an element's atoms differ by 0.05 e or more.", "A Bader charge is not an oxidation state: in a salt it's usually smaller, and in an alloy it also counts how the atoms share the space.", "Our own script averages the atoms' charges, and gives any maximum of the density on a bond between two like atoms of a non-metal or metalloid to those atoms.", "Electrons between the atoms, as in an electride, count as an atom's unless the density has a maximum there."], "caution": "The crystal's structure or ground state is in some doubt; see the notes after the results.", "values": {"mean_charges_e": {"Ca": 1.44, "Mg": 1.59, "Ni": -0.27, "As": -1.74}, "charges_of_unlike_sites_e": {"As1": -1.17, "As2": -2.31}, "mean_basin_volumes_Å3": {"Ca": 13.9, "Mg": 6.3, "Ni": 18.1, "As": 34.7}}, "structure": {"cell": {"a": 4.139, "c": 15.462}, "sites": [["Ca", "1a", 0, 0, 0], ["Ca", "2c", 0, 0, 0.2628], ["Mg", "2d", "1/3", "2/3", 0.4389], ["Ni", "2d", "1/3", "2/3", 0.8684], ["As", "2d", "1/3", "2/3", 0.1316], ["As", "2d", "1/3", "2/3", 0.6184]], "relaxed_in": "r²SCAN", "starting_structure": "a calculated one from the Alexandria database"}, "ground_state": {"method": "r²SCAN", "program": "our DFT code", "energy_above_hull_meV_per_atom": 45, "magnetic_order": "ferromagnetic", "kind_of_order_is_decided_in_this_method": false}, "notes_on_the_results": {"notes": ["The remaining notes are on the crystal's structure and ground state.", "The magnetic order is undecided, since the lowest states are too close to rank with confidence. DFT often gives a metal weak moments that the real one lacks, so this one's may not be real."]}, "run_times": {"this_property": ["Our DFT code, r²SCAN single point with Bader charges (11 atoms, 576 k-points, spin-polarised): 48 s on 16 vCPUs (AMD EPYC)."]}}